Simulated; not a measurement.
{"defect": "a vacancy of O", "place": "0.1 Å into the bixbyite In₂O₃ from interface 2, bixbyite In₂O₃(001) over amorphous Al₂O₃", "stack": "amorphous Al₂O₃ on bixbyite In₂O₃(001)", "series": ["the O vacancy in a stack of amorphous Al₂O₃ on bixbyite In₂O₃(001), by its depth at interface 2, bixbyite In₂O₃(001) over amorphous Al₂O₃"], "model": "The clean cell has 230 atoms and is 10.2 × 10.2 Å in the plane. It repeats 15 Å of bixbyite In₂O₃ and 12 Å of amorphous Al₂O₃, with no vacuum. The periodic stack has 15 Å of bixbyite In₂O₃(001), at its own lattice, and 12 Å of amorphous Al₂O₃, with two abrupt interfaces and no hydrogen. The glass was melted and quenched between the crystal's faces, with springs to keep the crystal whole, on the learned potential NEP89, and then annealed on the learned potential PET-MAD, while a restraint kept the layers from polarising along the normal. This one was chosen from 8 that r²SCAN relaxed, by their energies, gaps, built-in fields and odd coordinations. r²SCAN aged it by keeping whichever of 140 local disturbances lowered it, and relaxed its atoms and its period. It is one model of many possible local structures. The disorder of so small a cell leaves a built-in field of about 0.5 V/nm in the film, in HSE06, which shifts its levels with depth.", "method": "Plane-wave PAW DFT in our DFT code, with waves that fade out about a cutoff of 510 eV and end at 561, the one k-point (¼, ¼, ¼) and 0.01 eV of Gaussian smearing. The meta-GGA r²SCAN and the screened hybrid HSE06 each relaxed all the atoms, at a fixed lattice. The learned potential PET-MAD, which knows no charge, relaxed 50 starts near this site and proposed 18 forms. Rough neutral single points, and then the relaxed states' orbitals, suggested which charges could be stable with the Fermi level between about 0.0 and 4.2 eV on HSE06's scale below. No charge past ±4 was tried, nor past ±2 in a cell that differs from the clean one only by an O atom or an added H. r²SCAN relaxed the likeliest forms, and some that were built by rule, with the charge +2, +1 or 0. In each charge that it held, it also relaxed any new form among the lowest two that another learned potential found from those forms and 32 or more distortions. That search had two rounds, whose starts and forms are counted together, repeats included. The second had more and other distortions, and handed up to twice as many forms to r²SCAN. HSE06 relaxed the lowest of them and further starts, with the charge +2, +1 or 0. Each charge's lowest state was then solved again, in every functional, with a free spin and a search for lower electronic states. A charge counts only if it stays at the defect. Its periodic images are removed by this study's own solution of Komsa and Pasquarello's model, with a Gaussian charge and a fitted dipole between layers of calculated permittivity, lined up at the far atoms. As a check, HSE06 relaxed each state again in a cell of twice the area, without that search. A layer's band edges are calculated apart, in the same functional on a k-mesh, and lined up by the potential at its inner atoms. They are the bulk material's, and lack a thin layer's confinement, though a monolayer's are those of the lone sheet. A crystal's have r²SCAN's shift from spin–orbit coupling, which nothing else has, and a glass's lie in the tails of its bands. No energy has vibrations or temperature.", "known_errors": "Against 10 measured levels of dangling bonds at Si and SiC under SiO₂, HSE06 was 0.58 eV off on average (28% of the gap). That failed our check, as it did no better between like cases than predicting no change. On Si its +1/0 levels were on average 0.31 eV too low (28%), and its 0/−1 levels 0.13 eV too high (12%). On SiC those of a C adatom over a second-layer C, which may not be the measured centre, were 2.01 eV too high (62%). Against 46 measured levels of main-group defects in bulk crystals, placed in the middle of such stacks' channels, HSE06 gave a value for 43, and was 0.13 eV off on average (7% of the gap). That missed our marks, but beat predicting no change between like cases. Against 24 measured levels of transition metals placed likewise, HSE06 was 0.18 eV off on average (13% of the gap). That passed our check. Against 9 measured levels in insulators, which are less surely assigned, HSE06 gave a value for 7, and was 0.54 eV off on average (8% of the insulator's calculated gap), mostly too low. That missed our marks, but beat predicting no change between like cases. Against 36 measured valence offsets at insulators, HSE06 was 0.73 eV off on average (36% of their size), mostly too low. That missed our marks, but beat predicting no change between like cases. HSE06's isotropic hyperfine couplings were a median of 22% from 9 measured ones. That missed our marks, but beat predicting no change between like cases. A 4×4 k-mesh moved r²SCAN's formation energies of seven defects by up to 0.03 eV (about 1%) in a stack on Si that is 12 Å wide, and a Si vacancy's by 0.18 eV (about 5%) in one of 11 Å. The search for forms had one round unless the method says two, and it can miss a lower one, above all in a glass. After one round, a harder search put some charge over 0.1 eV lower in r²SCAN in 18 of 70 random defects, by 0.55 eV on average (19% of those formation energies) and up to 1.3. After two, a third round did so in 8 of 50 others, by 0.47 eV on average (23% of those formation energies) and up to 1.0. A state with fewer than two unpaired electrons had our DFT code's light search for lower electronic states, and its standard one lowered none of 180 such states. In 139 defects, VASP's r²SCAN levels on the same structures differed by 0.02 eV on average (0.8% of the first layer's HSE06 gap).", "notes": ["In HSE06 the valence band of amorphous Al₂O₃ reaches into the gap of bixbyite In₂O₃, to 0.47 eV, so a level or a Fermi level under that lies in that band.", "At a level outside the gap of bixbyite In₂O₃, one of the two charges would in time give its carrier to those bands. It stays at the defect here, since this thin cell's gap is wider or its own atoms hold it."], "conventions": "Edges, levels and orbitals count from each functional's own valence edge of bixbyite In₂O₃, where that layer comes nearest to the defect. A formation energy has the Fermi level there, and exchanges atoms with O₂ molecules. Atoms keep their numbers in the clean stack. The near atoms' places count from the defect's centre, with z across the layers. Each is at its periodic image nearest that, so a bond may cross the cell's edge. An IAO charge is an atom's charge in our DFT code's intrinsic atomic orbitals. A distortion includes any shift of whole layers against each other, which so small a cell can exaggerate.", "the_site_in_the_clean_stack_in_HSE06": {"atoms": [{"atom": "O220", "bonds_angstrom": ["Al 1.802", "In 2.115", "In 2.152"], "bond_angles_degrees": [105.7, 118.5, 121.7], "iao_charge": -0.85}], "distances_between_its_neighbours_angstrom": [3.13, 3.4, 3.73]}, "band_edges_eV": {"HSE06": {"bixbyite In₂O₃": {"valence": 0.0, "conduction": 2.6}, "amorphous Al₂O₃": {"valence": 0.47, "conduction": 5.9}}, "HISS": {"bixbyite In₂O₃": {"valence": 0.0, "conduction": 3.55}, "amorphous Al₂O₃": {"valence": 0.4, "conduction": 6.91}}, "TASK": {"bixbyite In₂O₃": {"valence": 0.0, "conduction": 2.67}, "amorphous Al₂O₃": {"valence": 0.54, "conduction": 6.66}}, "r²SCAN": {"bixbyite In₂O₃": {"valence": 0.0, "conduction": 1.67}, "amorphous Al₂O₃": {"valence": 0.56, "conduction": 4.93}}, "G₀W₀ from HSE06, in the bulk crystal, on HSE06's scale, with no like correction to the defect's levels": {"known_error": "G₀W₀'s edges aren't shown to be better than the hybrids'. It has no vertex terms or vibrations, its gap of Si is 1.41 eV, or 26% over the 1.12 measured at room temperature, and a start from r²SCAN made seven crystals' gaps 6 to 15% narrower.", "bixbyite In₂O₃": {"valence": -0.86, "conduction": 2.54}}}, "lowest held charges as the Fermi level rises through the gap of bixbyite In₂O₃": {"HSE06": ["+2"], "HISS": ["+2", "0"], "TASK": ["+2", "0"], "r²SCAN": ["+2"]}, "charge_transition_levels": [{"charges": "+2/+1", "eV": {"HSE06": 3.05, "HISS": 3.65, "TASK": 2.48, "r²SCAN": 2.2}, "against bixbyite In₂O₃": {"over the conduction edge": ["HSE06", "HISS", "r²SCAN"], "in the gap": ["TASK"]}, "in_HSE06": {"both_charges_can_be_the_lowest": false, "mass_weighted_distortion_angstrom_root_u": 4.9, "note": "The two charges differ in their bonds, so the distortion and any relaxation energy include that rebonding, which may have a barrier.", "from the edges of bixbyite In₂O₃, eV": {"over_valence": 3.05, "under_conduction": -0.44}, "from the edges of amorphous Al₂O₃, eV": {"over_valence": 2.58, "under_conduction": 2.86}, "at the fixed atoms of charge +1": {"vertical_level_eV": 1.85, "relaxation_energy_eV": 1.2}, "eV in a cell of twice the area": 3.04}}, {"charges": "+2/0", "eV": {"HSE06": 2.78, "HISS": 3.29, "TASK": 2.33, "r²SCAN": 2.07}, "against bixbyite In₂O₃": {"over the conduction edge": ["HSE06", "r²SCAN"], "in the gap": ["HISS", "TASK"]}, "in_HSE06": {"both_charges_can_be_the_lowest": true, "mass_weighted_distortion_angstrom_root_u": 14.9, "note": "The two charges differ in their bonds, so the distortion and any relaxation energy include that rebonding, which may have a barrier.", "from the edges of bixbyite In₂O₃, eV": {"over_valence": 2.78, "under_conduction": -0.18}, "from the edges of amorphous Al₂O₃, eV": {"over_valence": 2.31, "under_conduction": 3.13}, "eV in a cell of twice the area": 2.75}}, {"charges": "+1/0", "eV": {"HSE06": 2.51, "HISS": 2.93, "TASK": 2.18, "r²SCAN": 1.94}, "against bixbyite In₂O₃": {"in the gap": ["HSE06", "HISS", "TASK"], "over the conduction edge": ["r²SCAN"]}, "in_HSE06": {"both_charges_can_be_the_lowest": false, "mass_weighted_distortion_angstrom_root_u": 11.6, "note": "The two charges differ in their bonds, so the distortion and any relaxation energy include that rebonding, which may have a barrier.", "from the edges of bixbyite In₂O₃, eV": {"over_valence": 2.51, "under_conduction": 0.09}, "from the edges of amorphous Al₂O₃, eV": {"over_valence": 2.04, "under_conduction": 3.39}, "at the fixed atoms of charge 0": {"vertical_level_eV": 1.17, "relaxation_energy_eV": 1.34}, "eV in a cell of twice the area": 2.47}}], "U = E(q+1) + E(q−1) − 2E(q), in eV, by q": {"+1": {"HSE06": -0.54, "HISS": -0.73, "TASK": -0.3, "r²SCAN": -0.25}}, "charge_states": [{"charge": "+2", "formation_energy_eV": {"HSE06": -1.41, "HISS": -2.27, "r²SCAN": 0.38}, "in_HSE06": {"net_spin_moment_mu_B": 0, "atoms": [{"atom": "Al152", "bonds_angstrom": {"O212": 1.743, "O168": 1.788, "O211": 1.836, "O214": 1.845}, "bond_angles_degrees": [86.1, 86.2, 97.6, 111.4, 136.7, 147.2], "iao_charge": 1.35, "iao_charge_in_the_clean_stack": 1.32}, {"atom": "In3", "bonds_angstrom": {"O107": 2.032, "O192": 2.131, "O89": 2.143, "O95": 2.227, "O212": 2.302}, "iao_charge": 1.26, "iao_charge_in_the_clean_stack": 1.25}, {"atom": "In1", "bonds_angstrom": {"O173": 2.094, "O106": 2.1, "O94": 2.102, "O112": 2.123, "O90": 2.192}, "iao_charge": 1.24, "iao_charge_in_the_clean_stack": 1.25}, {"atom": "In7", "bonds_angstrom": {"O89": 2.096, "O207": 2.104, "O185": 2.111, "O108": 2.169, "O96": 2.171}, "iao_charge": 1.26, "iao_charge_in_the_clean_stack": 1.27}, {"atom": "O167", "bonds_angstrom": {"Al149": 1.755, "Al123": 1.909, "Al139": 1.962}, "bond_angles_degrees": [98.7, 114.1, 127.9], "iao_charge": -0.87, "iao_charge_in_the_clean_stack": -0.85}, {"atom": "Al128", "bonds_angstrom": {"O221": 1.736, "O213": 1.792, "O196": 1.801, "O228": 1.817}, "bond_angles_degrees": [95.2, 98.0, 99.8, 105.9, 130.0, 132.2], "iao_charge": 1.37, "iao_charge_in_the_clean_stack": 1.32}, {"atom": "O204", "bonds_angstrom": {"Al150": 1.825, "Al157": 1.863, "Al139": 1.963}, "bond_angles_degrees": [92.4, 99.7, 167.9], "iao_charge": -0.89, "iao_charge_in_the_clean_stack": -0.88}, {"atom": "Al133", "bonds_angstrom": {"O180": 1.867, "O217": 1.881, "O210": 1.934, "O165": 2.011, "O221": 2.011, "O230": 2.065}, "iao_charge": 1.32, "iao_charge_in_the_clean_stack": 1.32}], "distances_across_the_defect_angstrom": {"Al152–In3": 3.73, "In3–In1": 4.15, "Al152–In1": 4.25}, "new_bonds_angstrom": {"In3–O212": 2.3, "Al133–O230": 2.06, "Al139–O204": 1.96, "Al152–O214": 1.84}, "broken_bonds_angstrom": {"In7–O167": 2.91, "Al128–O204": 3.08, "Al133–O196": 3.03, "Al149–O212": 2.78, "Al154–O214": 2.84}, "largest_move_of_a_host_atom_angstrom": {"within 5 Å": 0.99, "beyond": 0.63}, "included_correction_for_periodic_images_eV": 0.24, "near_atoms_angstrom": {"In3": [-1.47, 1.38, 0.91], "In1": [1.44, -1.58, 1.15], "O212": [-2.26, 0.15, -0.87], "O192": [-0.43, 2.66, -0.44], "Al137": [1.07, 1.93, -1.61], "Al152": [-1.81, -1.38, -1.58], "O168": [-0.27, -1.26, -2.48], "O173": [0.39, -2.85, -0.14], "O187": [-0.4, 1.4, -2.53], "O107": [-2.22, -0.13, 2.05], "O95": [0.11, 2.13, 2.28], "O112": [3.0, -0.91, -0.12], "O94": [2.15, 0.03, 2.3], "O174": [2.3, 2.33, -0.24], "O169": [1.95, 0.76, -2.62], "O90": [-0.05, -2.43, 2.52], "O211": [-2.52, -2.47, -0.28], "Al149": [-1.51, 2.6, -1.95], "O89": [-2.65, 2.58, 2.23], "O167": [-3.2, 2.54, -1.51], "Al139": [-4.0, 0.75, -1.65], "O214": [-2.24, -2.72, -2.77], "O106": [2.78, -2.87, 2.13], "O204": [-3.51, 0.29, -3.49], "In7": [-4.08, 3.58, 1.07], "O108": [4.66, 2.31, 2.11], "O185": [-2.79, -5.01, 0.49], "Al150": [-2.84, 0.18, -5.19], "Al157": [-4.55, -1.24, -3.72], "O207": [4.66, 3.94, -0.45], "Al123": [-4.65, 3.56, -2.23], "O165": [-2.04, 2.39, -5.49], "O213": [3.55, 2.19, -4.79], "O228": [-4.08, 3.3, -3.97], "O210": [-2.25, 0.6, -6.96], "O96": [-4.94, 5.06, 2.4], "O196": [-4.61, 0.72, -5.97], "Al128": [-4.9, 2.36, -5.3], "O230": [-0.52, 2.5, -7.48], "Al133": [-2.58, 2.44, -7.42], "O221": [-4.21, 3.29, -6.59], "O217": [-2.23, 4.26, -7.75], "O180": [-3.39, 2.28, -9.1]}}, "change of HSE06's formation energy in a cell of twice the area, eV": 0.14}, {"charge": "+1", "formation_energy_eV": {"HSE06": 1.63, "HISS": 1.38, "r²SCAN": 2.58}, "in_HSE06": {"net_spin_moment_mu_B": 1, "atoms": [{"atom": "Al152", "bonds_angstrom": {"O212": 1.732, "O168": 1.795, "O211": 1.831, "O214": 1.85}, "bond_angles_degrees": [85.5, 86.4, 97.7, 112.3, 139.0, 143.4], "iao_charge": 1.34, "iao_charge_in_the_clean_stack": 1.32}, {"atom": "In3", "bonds_angstrom": {"O107": 2.056, "O192": 2.189, "O95": 2.215, "O89": 2.264, "O212": 2.417}, "iao_charge": 1.1, "iao_charge_in_the_clean_stack": 1.25}, {"atom": "In1", "bonds_angstrom": {"O173": 2.155, "O112": 2.156, "O94": 2.158, "O106": 2.207, "O90": 2.24}, "iao_charge": 1.06, "iao_charge_in_the_clean_stack": 1.25}, {"atom": "In7", "bonds_angstrom": {"O185": 2.101, "O89": 2.106, "O207": 2.115, "O108": 2.161, "O96": 2.217}, "iao_charge": 1.26, "iao_charge_in_the_clean_stack": 1.27}, {"atom": "O167", "bonds_angstrom": {"Al149": 1.748, "Al123": 1.895, "Al139": 1.964}, "bond_angles_degrees": [99.1, 114.2, 130.1], "iao_charge": -0.87, "iao_charge_in_the_clean_stack": -0.85}, {"atom": "In8", "bonds_angstrom": {"O106": 2.088, "O96": 2.094, "O92": 2.169, "O177": 2.171, "O202": 2.224}, "iao_charge": 1.25, "iao_charge_in_the_clean_stack": 1.25}, {"atom": "O207", "bonds_angstrom": {"Al126": 1.844, "Al123": 1.965, "In7": 2.115}, "bond_angles_degrees": [88.3, 109.2, 155.6], "iao_charge": -0.86, "iao_charge_in_the_clean_stack": -0.85}, {"atom": "Al128", "bonds_angstrom": {"O221": 1.74, "O213": 1.791, "O196": 1.805, "O228": 1.812}, "bond_angles_degrees": [95.6, 96.9, 99.8, 106.5, 128.8, 133.6], "iao_charge": 1.37, "iao_charge_in_the_clean_stack": 1.32}], "distances_across_the_defect_angstrom": {"In3–In1": 3.61, "Al152–In3": 3.67, "Al152–In1": 4.05}, "new_bonds_angstrom": {"In3–O212": 2.42, "Al133–O230": 2.08, "Al139–O204": 1.98, "Al152–O214": 1.85}, "broken_bonds_angstrom": {"In7–O167": 2.88, "In8–O207": 2.69, "Al128–O204": 3.03, "Al133–O196": 3.01, "Al149–O212": 2.78, "Al154–O214": 2.87}, "largest_move_of_a_host_atom_angstrom": {"within 5 Å": 0.98, "beyond": 0.75}, "hirshfeld_spins": {"In1": 0.25, "In3": 0.22, "O94": 0.05, "O107": 0.05}, "hyperfine_couplings_MHz": [{"atom": "In1", "isotope": "In-115", "isotropic": 2061.8, "principal_values": [2005.6, 2009.8, 2169.9]}, {"atom": "In3", "isotope": "In-115", "isotropic": 1884.4, "principal_values": [1836.1, 1839.0, 1978.2]}, {"atom": "O94", "isotope": "O-17", "isotropic": -58.4, "principal_values": [-74.5, -50.5, -50.3]}, {"atom": "O107", "isotope": "O-17", "isotropic": -51.7, "principal_values": [-66.7, -44.2, -44.1]}], "localised_orbitals": [{"eV": 2.29, "spin": "up", "filling": 1.0, "share_on_the_near_atoms": 0.84, "largest_shares": {"In1": 0.23, "In3": 0.2, "O94": 0.06, "O107": 0.06}}], "included_correction_for_periodic_images_eV": 0.04, "near_atoms_angstrom": {"In3": [-1.24, 1.19, 0.96], "In1": [1.26, -1.41, 1.09], "O212": [-2.31, 0.11, -0.92], "Al137": [1.07, 1.91, -1.57], "O192": [-0.4, 2.66, -0.43], "Al152": [-1.8, -1.42, -1.57], "O168": [-0.26, -1.28, -2.49], "O187": [-0.4, 1.38, -2.51], "O173": [0.34, -2.91, -0.15], "O112": [2.97, -0.9, -0.11], "O107": [-2.31, -0.13, 2.11], "O95": [0.19, 2.17, 2.34], "O94": [2.2, 0.06, 2.37], "O174": [2.32, 2.33, -0.22], "O169": [1.95, 0.74, -2.62], "O90": [-0.12, -2.43, 2.54], "Al149": [-1.5, 2.58, -1.9], "O211": [-2.55, -2.49, -0.29], "O89": [-2.58, 2.54, 2.2], "O167": [-3.21, 2.52, -1.53], "O106": [2.66, -2.81, 2.07], "Al139": [-4.0, 0.73, -1.65], "O214": [-2.24, -2.74, -2.78], "Al126": [3.04, 3.8, -1.29], "In7": [-4.03, 3.53, 1.04], "O202": [2.18, -5.03, -0.34], "O108": [4.69, 2.31, 2.11], "O92": [2.46, 4.56, 2.42], "O185": [-2.8, -5.03, 0.48], "In8": [3.7, -4.36, 1.14], "O177": [4.99, -3.09, -0.06], "O207": [4.7, 3.9, -0.48], "Al123": [-4.65, 3.54, -2.23], "O213": [3.54, 2.17, -4.79], "O228": [-4.08, 3.29, -3.98], "O96": [-4.94, 5.05, 2.37], "Al128": [-4.9, 2.34, -5.29], "O196": [-4.62, 0.71, -5.99], "O221": [-4.23, 3.26, -6.61]}}, "change of HSE06's formation energy in a cell of twice the area, eV": 0.14, "higher_forms_without_the_electronic_search": {"r²SCAN": [{"eV_higher": 0.21, "net_spin_moment_mu_B": 1, "new_bonds_angstrom": {"Al152–O214": 1.84}, "broken_bonds_angstrom": {"Al154–O214": 2.71}}]}}, {"charge": "0", "formation_energy_eV": {"HSE06": 4.14, "HISS": 4.31, "r²SCAN": 4.52}, "in_HSE06": {"net_spin_moment_mu_B": 0, "atoms": [{"atom": "Al152", "bonds_angstrom": {"O212": 1.735, "O168": 1.778, "O211": 1.803, "O214": 1.821}, "bond_angles_degrees": [87.1, 89.5, 101.7, 107.3, 139.0, 139.1], "iao_charge": 1.35, "iao_charge_in_the_clean_stack": 1.32}, {"atom": "In3", "bonds_angstrom": {"O107": 2.103, "O95": 2.15, "O192": 2.179, "In1": 2.774}, "bond_angles_degrees": [82.8, 106.5, 106.6, 106.7, 119.7, 128.0], "iao_charge": 0.81, "iao_charge_in_the_clean_stack": 1.25}, {"atom": "In1", "bonds_angstrom": {"O112": 2.147, "O173": 2.18, "O106": 2.225, "O94": 2.273, "O90": 2.323, "In3": 2.774}, "iao_charge": 0.95, "iao_charge_in_the_clean_stack": 1.25}, {"atom": "O89", "bonds_angstrom": {"In7": 2.086, "In10": 2.123, "In12": 2.126}, "bond_angles_degrees": [101.6, 121.4, 130.0], "iao_charge": -0.83, "iao_charge_in_the_clean_stack": -0.8}, {"atom": "In7", "bonds_angstrom": {"O89": 2.086, "O185": 2.109, "O207": 2.151, "O108": 2.181, "O96": 2.249}, "iao_charge": 1.27, "iao_charge_in_the_clean_stack": 1.27}, {"atom": "O167", "bonds_angstrom": {"Al149": 1.746, "Al123": 1.872, "Al139": 2.004}, "bond_angles_degrees": [93.0, 99.0, 148.8], "iao_charge": -0.88, "iao_charge_in_the_clean_stack": -0.85}, {"atom": "In8", "bonds_angstrom": {"O96": 2.096, "O106": 2.109, "O92": 2.18, "O177": 2.185, "O202": 2.21}, "iao_charge": 1.25, "iao_charge_in_the_clean_stack": 1.25}, {"atom": "O207", "bonds_angstrom": {"Al126": 1.864, "Al123": 1.972, "In7": 2.151}, "bond_angles_degrees": [87.3, 107.0, 156.9], "iao_charge": -0.86, "iao_charge_in_the_clean_stack": -0.85}], "distances_across_the_defect_angstrom": {"In3–In1": 2.77, "Al152–In3": 3.74, "Al152–In1": 4.13}, "new_bonds_angstrom": {"In1–In3": 2.77, "Al139–O204": 2.03, "Al152–O214": 1.82}, "broken_bonds_angstrom": {"In3–O89": 3.17, "In7–O167": 2.78, "In8–O207": 2.61, "Al128–O204": 2.77, "Al133–O196": 2.79, "Al149–O186": 3.03, "Al154–O214": 2.83}, "largest_move_of_a_host_atom_angstrom": {"within 5 Å": 1.06, "beyond": 0.59}, "localised_orbitals": [{"eV": 1.62, "spin": "both", "filling": 1.0, "share_on_the_near_atoms": 0.83, "largest_shares": {"In3": 0.28, "In1": 0.16, "O94": 0.1, "O107": 0.08}}], "included_correction_for_periodic_images_eV": -0.01, "near_atoms_angstrom": {"In3": [-0.55, 0.69, 1.16], "In1": [1.27, -1.4, 1.08], "O192": [-0.42, 2.29, -0.32], "O212": [-2.37, 0.17, -1.25], "Al137": [1.0, 1.94, -1.59], "O168": [-0.29, -1.28, -2.51], "Al152": [-1.83, -1.44, -1.64], "Al149": [-1.7, 1.82, -1.53], "O173": [0.36, -2.97, -0.13], "O187": [-0.43, 1.47, -2.64], "O107": [-2.27, -0.04, 2.12], "O112": [3.0, -0.89, -0.08], "O174": [2.31, 2.34, -0.21], "O95": [0.29, 2.19, 2.45], "O169": [1.89, 0.74, -2.61], "O94": [2.31, 0.07, 2.46], "O211": [-2.54, -2.4, -0.29], "O90": [-0.11, -2.49, 2.6], "O167": [-3.31, 2.49, -1.44], "O106": [2.69, -2.81, 2.07], "O89": [-2.64, 2.7, 2.44], "O214": [-2.24, -2.78, -2.79], "Al139": [-4.18, 0.71, -1.69], "Al126": [3.05, 3.78, -1.27], "In12": [-1.06, 3.6, 3.55], "In10": [-3.83, 1.15, 3.27], "In7": [-3.95, 3.55, 1.05], "O202": [2.2, -5.04, -0.31], "O108": [4.73, 2.32, 2.09], "O185": [-2.76, -4.97, 0.48], "O92": [2.51, 4.56, 2.44], "In8": [3.74, -4.37, 1.12], "O177": [5.03, -3.06, -0.05], "O207": [4.7, 3.93, -0.43], "Al123": [-4.63, 3.58, -2.19], "O96": [-4.91, -5.08, 2.39]}}, "change of HSE06's formation energy in a cell of twice the area, eV": 0.1, "higher_forms_without_the_electronic_search": {"HSE06": [{"eV_higher": 0.11, "net_spin_moment_mu_B": 0, "new_bonds_angstrom": {"In1–In3": 2.86, "Al133–O230": 2.08, "Al139–O204": 1.99, "Al152–O214": 1.84}, "broken_bonds_angstrom": {"In3–O89": 3.2, "In5–O177": 2.75, "In7–O167": 2.98, "In8–O207": 2.79, "Al128–O204": 2.98, "Al133–O196": 2.99, "Al149–O212": 2.79, "Al150–O165": 2.43, "Al154–O214": 2.91}}], "r²SCAN": [{"eV_higher": 0.68, "net_spin_moment_mu_B": 0, "new_bonds_angstrom": {"In1–In3": 2.85, "In3–O212": 2.39, "Al133–O230": 2.13, "Al152–O187": 1.93, "Al152–O204": 1.87}, "broken_bonds_angstrom": {"In3–O89": 3.17, "In5–O177": 2.86, "In7–O167": 2.94, "In8–O207": 2.83, "Al128–O204": 3.42, "Al133–O196": 3.0, "Al149–O212": 2.84, "Al152–O211": 3.27, "Al154–O214": 3.04}}, {"eV_higher": 0.86, "net_spin_moment_mu_B": 0, "new_bonds_angstrom": {"In1–In3": 2.81, "In3–O212": 2.4, "Al133–O230": 2.1, "Al149–O204": 1.9, "Al152–O173": 1.99, "Al152–O214": 1.9}, "broken_bonds_angstrom": {"In3–O89": 3.09, "In7–O167": 3.05, "In8–O207": 2.74, "Al128–O204": 3.18, "Al133–O196": 2.96, "Al139–O212": 2.8, "Al149–O186": 3.48, "Al149–O192": 2.98, "Al154–O214": 2.92}}]}}], "to_add_to_HSE06's_formation_energies_eV": {"with O from bixbyite In₂O₃ that is in equilibrium with the element In": -2.72}, "agreement_of_the_functionals": {"formation_energies_of_one_sign": "2 of 3"}, "run_times": ["r²SCAN relaxation in our DFT code, 20 runs (229 to 230 atoms): 73 to 775 s each on 16 vCPUs (AMD EPYC, AMD EPYC 9755, AMD EPYC 9R45, Intel Xeon).", "search of the defect's forms with the learned potential PET-MAD, 2 runs (229 atoms): 179 to 235 s each on 16 vCPUs (AMD EPYC).", "r²SCAN single point with a search for lower states in our DFT code, 4 runs (229 to 230 atoms): 100 to 207 s each on 16 vCPUs (AMD EPYC, Intel Xeon).", "r²SCAN rough single points on the proposed forms in our DFT code, 3 runs (229 atoms): 60 to 126 s each on 16 vCPUs (Intel Xeon, Intel Xeon 6975P-C).", "r²SCAN relaxation in our DFT code, 3 runs (229 atoms): 11 to 13 s each on one H100.", "relaxations with a learned potential, and not DFT, 6 runs (229 atoms): 8 to 17 s each on one shared H100.", "HSE06 relaxation in our DFT code, 5 runs (229 to 230 atoms): 186 to 605 s each on 16 vCPUs (AMD EPYC, Intel Xeon).", "HSE06 single point with a search for lower states in our DFT code, 7 runs (229 to 230 atoms): 371 to 1,084 s each on 32 vCPUs (AMD EPYC, Intel Xeon).", "HISS single point with a search for lower states in our DFT code, 4 runs (229 to 230 atoms): 462 to 1,558 s each on 32 vCPUs (AMD EPYC, Intel Xeon).", "TASK single point with a search for lower states in our DFT code, 4 runs (229 to 230 atoms): 94 to 528 s each on 16 vCPUs (AMD EPYC, Intel Xeon).", "HSE06 relaxation in our DFT code (460 atoms): 26 s on one H200.", "HSE06 relaxation in our DFT code, 3 runs (459 atoms): 32 to 64 s each on one H100."]}